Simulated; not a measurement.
{"formula": "Ag2PdCl4", "space_group": "Cmce", "property": "infrared spectrum", "method": {"name": "r²SCAN, from the harmonic vibrations at Γ and the Born charges", "program": "dft", "known_error": "In our tests of r²SCAN on 200 measured infrared and Raman lines of 41 crystals, half of the frequencies were within 1.6% and nine in ten within 7%, soft ones worst, but no intensity was compared with a measurement."}, "notes": ["By symmetry, the optical modes are 4Ag + 5B1g + 4B2g + 5B3g, seen in Raman spectra alone; 7B1u + 6B2u + 4B3u, seen in infrared spectra alone; and 4Au, seen in neither.", "Only a few kinds of bond are examined in naming a mode's motion, so it may also stretch others.", "The lines are at their harmonic, transverse frequencies. Stability away from Γ wasn't calculated. Intensities are areas, averaged over directions and for a mole of the formula as it's written. A relative one has the largest as 100, and is null where symmetry forbids the line. Brackets give the direction of the field that is absorbed. Only the main shares of the kinetic energy are given.", "The remaining notes are on the crystal's structure and ground state.", "r²SCAN puts Cu's and Ag's filled d levels too high, so such a compound's gap is typically 1 to 2 eV too narrow, and can close."], "caution": "Some of these results are doubtful; see the notes after them.", "values": {"infrared_active_lines": 17, "strongest_line_cm-1": 313, "its_intensity_km_per_mol": 77.4, "total_intensity_km_per_mol": 443, "highest_polar_longitudinal_frequency_cm-1": 325, "lines": [{"frequency_cm-1": 19, "symmetry": "B1g", "relative_intensity": null, "raman_active": true, "kinetic_energy": "Ag 88%"}, {"frequency_cm-1": 28, "symmetry": "B1u (∥ c)", "relative_intensity": 25, "raman_active": false, "kinetic_energy": "Ag 46%, Cl 30%, Pd 23%"}, {"frequency_cm-1": 42, "symmetry": "B2g", "relative_intensity": null, "raman_active": true, "kinetic_energy": "Ag 92%"}, {"frequency_cm-1": 43, "symmetry": "Ag", "relative_intensity": null, "raman_active": true, "kinetic_energy": "Cl 99%", "motion": "turns PdCl₄ groups"}, {"frequency_cm-1": 45, "symmetry": "B1g", "relative_intensity": null, "raman_active": true, "kinetic_energy": "Ag 78%, Cl 22%"}, {"frequency_cm-1": 52, "symmetry": "B3u (∥ a)", "relative_intensity": 4, "raman_active": false, "kinetic_energy": "Ag 96%"}, {"frequency_cm-1": 52, "symmetry": "B1u (∥ c)", "relative_intensity": 23, "raman_active": false, "kinetic_energy": "Cl 45%, Pd 33%, Ag 22%", "motion": "shifts PdCl₄ groups"}, {"frequency_cm-1": 53, "symmetry": "B3g", "relative_intensity": null, "raman_active": true, "kinetic_energy": "Cl 88%", "motion": "turns PdCl₄ groups"}, {"frequency_cm-1": 55, "symmetry": "B2u (∥ b)", "relative_intensity": 35, "raman_active": false, "kinetic_energy": "Cl 40%, Pd 30%, Ag 30%"}, {"frequency_cm-1": 55, "symmetry": "B2g", "relative_intensity": null, "raman_active": true, "kinetic_energy": "Cl 98%", "motion": "turns PdCl₄ groups"}, {"frequency_cm-1": 59, "symmetry": "Ag", "relative_intensity": null, "raman_active": true, "kinetic_energy": "Ag 99%"}, {"frequency_cm-1": 59, "symmetry": "Au", "relative_intensity": null, "raman_active": false, "kinetic_energy": "Ag 42%, Pd 33%, Cl 26%"}, {"frequency_cm-1": 74, "symmetry": "B2u (∥ b)", "relative_intensity": 26, "raman_active": false, "kinetic_energy": "Cl 41%, Pd 40%, Ag 20%", "motion": "shifts PdCl₄ groups"}, {"frequency_cm-1": 75, "symmetry": "B3g", "relative_intensity": null, "raman_active": true, "kinetic_energy": "Ag 94%"}, {"frequency_cm-1": 82, "symmetry": "Au", "relative_intensity": null, "raman_active": false, "kinetic_energy": "Ag 58%, Pd 22%, Cl 21%"}, {"frequency_cm-1": 82, "symmetry": "B3u (∥ a)", "relative_intensity": 53, "raman_active": false, "kinetic_energy": "Ag 49%, Pd 28%, Cl 23%"}, {"frequency_cm-1": 101, "symmetry": "B3g", "relative_intensity": null, "raman_active": true, "kinetic_energy": "Ag 94%"}, {"frequency_cm-1": 101, "symmetry": "B1g", "relative_intensity": null, "raman_active": true, "kinetic_energy": "Cl 86%", "motion": "turns PdCl₄ groups"}, {"frequency_cm-1": 105, "symmetry": "B1u (∥ c)", "relative_intensity": 2, "raman_active": false, "kinetic_energy": "Ag 62%, Cl 21%, Pd 18%"}, {"frequency_cm-1": 120, "symmetry": "B2u (∥ b)", "relative_intensity": 0, "raman_active": false, "kinetic_energy": "Cl 51%, Pd 49%", "motion": "bends PdCl₄ groups"}, {"frequency_cm-1": 122, "symmetry": "B1u (∥ c)", "relative_intensity": 8, "raman_active": false, "kinetic_energy": "Cl 55%, Pd 27%, Ag 18%", "motion": "bends PdCl₄ groups"}, {"frequency_cm-1": 149, "symmetry": "B1g", "relative_intensity": null, "raman_active": true, "kinetic_energy": "Cl 90%", "motion": "turns PdCl₄ groups"}, {"frequency_cm-1": 149, "symmetry": "B1u (∥ c)", "relative_intensity": 21, "raman_active": false, "kinetic_energy": "Cl 75%, Pd 22%", "motion": "bends PdCl₄ groups"}, {"frequency_cm-1": 162, "symmetry": "B2u (∥ b)", "relative_intensity": 13, "raman_active": false, "kinetic_energy": "Cl 87%", "motion": "bends PdCl₄ groups"}, {"frequency_cm-1": 168, "symmetry": "B2g", "relative_intensity": null, "raman_active": true, "kinetic_energy": "Cl 95%", "motion": "turns PdCl₄ groups"}, {"frequency_cm-1": 171, "symmetry": "B1u (∥ c)", "relative_intensity": 31, "raman_active": false, "kinetic_energy": "Cl 85%", "motion": "bends PdCl₄ groups"}, {"frequency_cm-1": 185, "symmetry": "B2u (∥ b)", "relative_intensity": 40, "raman_active": false, "kinetic_energy": "Cl 93%", "motion": "bends PdCl₄ groups"}, {"frequency_cm-1": 216, "symmetry": "Au", "relative_intensity": null, "raman_active": false, "kinetic_energy": "Cl 98%", "motion": "bends PdCl₄ groups"}, {"frequency_cm-1": 226, "symmetry": "B2g", "relative_intensity": null, "raman_active": true, "kinetic_energy": "Cl 100%", "motion": "bends PdCl₄ groups"}, {"frequency_cm-1": 227, "symmetry": "B1g", "relative_intensity": null, "raman_active": true, "kinetic_energy": "Cl 90%", "motion": "bends PdCl₄ groups"}, {"frequency_cm-1": 238, "symmetry": "B3u (∥ a)", "relative_intensity": 33, "raman_active": false, "kinetic_energy": "Cl 89%", "motion": "bends PdCl₄ groups"}, {"frequency_cm-1": 265, "symmetry": "Ag", "relative_intensity": null, "raman_active": true, "kinetic_energy": "Cl 100%", "motion": "stretches Pd–Cl antisymmetrically"}, {"frequency_cm-1": 266, "symmetry": "B3g", "relative_intensity": null, "raman_active": true, "kinetic_energy": "Cl 100%", "motion": "stretches Pd–Cl antisymmetrically"}, {"frequency_cm-1": 285, "symmetry": "Ag", "relative_intensity": null, "raman_active": true, "kinetic_energy": "Cl 100%", "motion": "stretches Pd–Cl symmetrically"}, {"frequency_cm-1": 293, "symmetry": "B3g", "relative_intensity": null, "raman_active": true, "kinetic_energy": "Cl 100%", "motion": "stretches Pd–Cl symmetrically"}, {"frequency_cm-1": 313, "symmetry": "B3u (∥ a)", "relative_intensity": 100, "raman_active": false, "kinetic_energy": "Cl 55%, Pd 45%", "motion": "stretches Pd–Cl antisymmetrically"}, {"frequency_cm-1": 314, "symmetry": "Au", "relative_intensity": null, "raman_active": false, "kinetic_energy": "Cl 56%, Pd 44%", "motion": "stretches Pd–Cl antisymmetrically"}, {"frequency_cm-1": 317, "symmetry": "B2u (∥ b)", "relative_intensity": 76, "raman_active": false, "kinetic_energy": "Cl 58%, Pd 41%", "motion": "stretches Pd–Cl antisymmetrically"}, {"frequency_cm-1": 318, "symmetry": "B1u (∥ c)", "relative_intensity": 82, "raman_active": false, "kinetic_energy": "Cl 58%, Pd 42%", "motion": "stretches Pd–Cl antisymmetrically"}]}, "structure": {"cell": {"a": 10.109, "b": 8.076, "c": 8.1}, "sites": [["Ag", "8e", 0.25, 0.2247, 0.25], ["Pd", "4a", 0, 0, 0], ["Cl", "8d", 0.2295, 0, 0], ["Cl", "8f", 0, 0.1957, 0.7907]], "relaxed_in": "r²SCAN", "starting_structure": "a measured one from the Crystallography Open Database"}, "ground_state": {"method": "r²SCAN", "program": "dft", "energy_above_hull_meV_per_atom": 2, "magnetic_order": "none"}, "notes_on_the_results": {"notes": ["The second strongest line, at 318 cm⁻¹, is 82% as strong as the strongest, so a small error could make them change places.", "The Born charges, as means over directions and each element's atoms, are 1.39 for Ag, 0.75 for Pd and −0.88 for Cl. A line's dipole needn't follow from the mean Born charges, since their principal values run from −0.35 to 1.58 for Pd and from −1.44 to −0.40 for Cl.", "The lowest vibration at Γ, at 19 cm⁻¹, is too near zero to tell whether the crystal would distort."]}, "run_times": {"this_property": ["r²SCAN DFPT Γ-point phonons, permittivity and Born charges with their ground state (14 atoms, 72 k-points, further k-points of its own for the field's response): 1.7 min on 16 vCPUs (Intel Xeon)."]}}